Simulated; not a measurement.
{"formula": "SrS3", "space_group": "Aea2", "property": "point defect", "of": {"defect": "Cl on S's site", "site": ["S", "8b", 0.1394, 0.1673, 0.6405]}, "method": {"name": "HSE06 supercell at one k-point, with the atoms held where r²SCAN+rVV10 left them after a search in PBEsol, and corrected for its size", "program": "VASP 6.6.1, with our DFT code for the band gap and the permittivities, and pydefect 0.10.1 for the correction", "known_error": "Twenty donors' levels were 0.13 eV from measured ones on average, but the eight deeper than 0.1 eV were 0.3 off and the worst 1.2; it binds localised holes less deeply than our study in r²SCAN, by up to 2 eV in the widest gaps."}, "notes": ["Only the nearest neighbours are listed, so longer bonds may be left out.", "A shallow level's depth isn't the hybrid's own, since the model takes its mass and permittivity from the study in r²SCAN.", "The remaining notes are on the crystal's structure and ground state.", "A real form can lie above another if it is made at high pressure or temperature. DFT can also misrank two forms, as r²SCAN puts rutile above anatase, and hcp Co above bcc.", "The gap in r²SCAN+rVV10 is typically 20 to 30% too narrow, by our tests."], "caution": "Some of these results are doubtful; see the notes after them.", "structure": {"cell": {"a": 6.825, "b": 8.121, "c": 7.088}, "sites": [["Sr", "4a", 0, 0, 0], ["S", "4a", 0, 0, 0.4635], ["S", "8b", 0.1394, 0.1673, 0.6405]], "relaxed_in": "r²SCAN+rVV10", "starting_structure": "a calculated one from the Materials Project"}, "values": {"host_band_gap_eV": 2.02, "stable_charges": [0, -1], "further_charges_may_be_stable": true, "transition_levels": [{"charges": "0/-1", "above_valence_band_eV": 0.09, "below_conduction_band_eV": 1.93, "kind": "shallow acceptor"}]}, "ground_state": {"method": "r²SCAN+rVV10", "program": "our DFT code", "energy_above_hull_meV_per_atom": 22, "magnetic_order": "none"}, "notes_on_the_results": {"notes": ["Charges from +1 to −1 were calculated, in a supercell of 48 atoms whose images lie 10.6 Å apart. There, at one mean-value k-point, away from Γ, VASP relaxed ten defect structures with PBEsol, and then, with r²SCAN+rVV10, the best at each charge that the defect held. A relaxation stops, often at its first step in the second functional, once it is predicted to gain under 4 meV more in the first or 8 meV in the second, and that gain is counted. One that runs out of steps may have up to 50 meV left. The size correction (after Kumagai and Oba) uses a static permittivity of 8.0 to 15.8 by axis. Of two sites it is on the one that is lowest at a charge of +1, by 1.44 eV in PBEsol. Its other charges were started only there, and on another site its levels may differ.", "VASP then ran HSE06 on two of the defect's structures and on the perfect cell, with the atoms held. Those are the states that were stable in r²SCAN or might become so, and the hybrid hasn't tested any other charge. The valence-band top is the perfect cell's highest level, moved by r²SCAN's step from its k-point to the true top, and the gap of 2.0 eV is HSE06's by our DFT code.", "As the Fermi level rises through the gap, the defect's charge goes from 0 to −1. (0/−1) is shallow: no deeper state of its hole was found, and a hydrogen-like model with a calculated band mass of 0.72 free-electron masses binds it by roughly 0.093 eV. No positive state was found to be stable in the gap (but no starting structure put a second hole into the first one's distortion).", "Counting from the valence-band top, the study from r²SCAN+rVV10's energies, in the same gap, has (0/−1) at 0.27 eV. That study's energy at a charge of 0 isn't plain r²SCAN's, whose self-interaction tends to spread a carrier. The trapped hole's energy is taken from its orbital, as calculated in the same structure without that carrier.", "At a charge of −1, it has 4 Sr at 2.94 to 3.14 Å and 6 S at 3.22 to 3.50 Å, where S had 1 S at 2.08 Å and 3 Sr at 2.98 to 3.04 Å, and lies 1.0 Å off the site.", "The remaining notes are on the crystal's structure and ground state.", "Another structure of this formula, one built by analogy with a form of BaS₃, in space group P-42_1m, lies 10 meV per atom below the crystal."]}, "run_times": {"this_property": ["Our DFT code, r²SCAN single point, 2 runs (8 atoms): 5 s (60 k-points) and 8 s (192 k-points) on 4 vCPUs.", "Our DFT code, r²SCAN single point with band energies (8 atoms, 60 k-points, bands at 79 k-points): 7 s on 16 vCPUs (Intel Xeon).", "Our DFT code, r²SCAN single point with band energies (8 atoms, 60 k-points, bands at 15 k-points): 7 s on 4 vCPUs (AMD EPYC 9R45).", "Our DFT code, HSE06 single point with band energies (8 atoms, 108 k-points, bands at 2 k-points): 58 s on 16 vCPUs (AMD EPYC).", "Our DFT code, r²SCAN single point with band energies (8 atoms, 108 k-points, bands at 4 k-points): 9 s on 4 vCPUs (AMD EPYC).", "Our DFT code, r²SCAN DFPT Γ-point phonons, permittivity and Born charges with their ground state (8 atoms, 128 k-points, further k-points of its own for the field's response): 31 s on 16 vCPUs (AMD EPYC).", "Our DFT code, r²SCAN DFPT Γ-point phonons with their ground state (8 atoms, 500 k-points): 40 s on 16 vCPUs (AMD EPYC).", "pydefect, finite-size charge corrections, 16 runs: 2 to 4 s each on 4 vCPUs, summing to 40 s.", "Its runs, timed or not, include those on the perfect crystal, and the semilocal search for the defect's structures."]}}